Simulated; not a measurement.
{"formula": "SrF2", "space_group": "Fm-3m", "property": "relaxed structure and ground state", "method": {"name": "r²SCAN", "program": "ABINIT 10.8.3", "in_general": "The crystal is relaxed with density functional theory in ABINIT, a plane-wave PAW code, using r²SCAN, a meta-GGA functional, with spin. DFT starts from a learned potential's guess (PET-MAD or PET-OMat) where that lies near the starting structure, and from the starting structure too where the guess goes far. A few collinear magnetic orders are tried wherever a moment survives, and the relaxation keeps the starting symmetry unless such an order lowers it. All this is at 0 K, for perfectly ordered crystals, without zero-point energy, spin–orbit coupling, a Hubbard U or long-range dispersion forces. ABINIT's PAW files are the JTH set, which was made with PBE.", "caveats": ["With this program's PAW files, the formation energies of some oxides, nitrides and fluorides lay 0.04 to 0.07 eV per atom from another program's in tests."]}, "values": {"volume_Å3_per_atom": 16.15, "density_g_per_cm3": 4.31, "formation_energy_eV_per_atom": -4.245, "band_gap_eV": 7.61, "least_direct_gap_eV": 7.71, "magnetic_order": "none"}, "structure": {"cell": {"a": 5.787}, "sites": [["Sr", "4a", 0, 0, 0], ["F", "8c", 0.25, 0.25, 0.25]], "relaxed_in": "r²SCAN", "starting_structure": "a measured one from the Crystallography Open Database", "before_relaxation": {"space_group": "Fm-3m", "cell": {"a": 5.8}, "sites": [["Sr", "4a", 0, 0, 0], ["F", "8c", 0.25, 0.25, 0.25]]}}, "measured": ["Measured at an unlisted temperature: a = 5.800 Å (Wyckoff, Crystal Structures, volume 1, 1963; COD 9009043). The relaxed volume is 0.7% smaller."], "notes_on_the_results": {"notes": ["Relaxed SrF₂: space group Fm-3m, 3 atoms in the primitive cell, 16.15 Å³ per atom, 4.31 g/cm³", "Neighbours: Sr has 8 F at 2.51 Å [SrF₈ cube]. F has 4 Sr at 2.51 Å.", "Formation energy: −4.245 eV per atom, from fcc Sr (space group Fm-3m, ferromagnetic in r²SCAN, unlike the real metal; the moments lower it by about 8 meV per atom) and F₂ molecules.", "Magnetism: no moments survive from a start with parallel spins.", "Band gap (r²SCAN): 7.61 eV, indirect, from X to Γ. The least direct gap is 7.71 eV, at Γ."]}, "run_times": {"this_calculation": ["ABINIT, r²SCAN single point, 2 runs (3 atoms): 34 s (432 k-points) and 35 s (5×5×5 k-mesh, spin-polarised, light settings) on 16 vCPUs.", "The learned potential PET-OMat, finite-difference Hessian to precondition DFT's relaxation (3 atoms): 11 s on 4 vCPUs (Intel Xeon).", "ABINIT, r²SCAN relaxation (3 atoms, 5×5×5 k-mesh, 3 steps): 61 s on 16 vCPUs (Intel Xeon).", "ABINIT, r²SCAN single point with band energies (3 atoms, 6×6×6 k-mesh, bands at 51 k-points): 36 s on 16 vCPUs (Intel Xeon).", "Together these used 45 vCPU-minutes."]}}